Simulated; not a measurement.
{"formula": "VTe2", "space_group": "C2/m", "property": "band gap", "method": {"name": "HSE06, without phonons or spin–orbit coupling", "program": "dft", "known_error": "In our tests HSE06 left no gap in two magnets that are measured to have one of about 1 eV or more."}, "notes": ["The calculation keeps the crystal's symmetry, so it could miss a gap that needs orbitals or charges to order, or atoms to pair.", "The remaining notes are on the crystal's structure and ground state.", "A real form can lie above another if it is made at high pressure or temperature. DFT can also misrank two forms, as r²SCAN puts rutile above anatase, and hcp Co above bcc.", "r²SCAN+rVV10 can give a metal moments that are too large, or that the real one lacks, and can choose the wrong order.", "r²SCAN's large moments on V made several metals' volumes over 5% too large in our tests."], "caution": "The crystal's structure or ground state is in some doubt; see the notes after the results.", "structure": {"cell": {"a": 14.32, "b": 3.788, "c": 9.067, "beta": 108.32}, "sites": [["V", "2a", 0, 0, 0], ["V", "4i", 0.3516, 0, 0.6946], ["Te", "4i", 0.0158, 0, 0.3064], ["Te", "4i", 0.2956, 0, 0.3733], ["Te", "4i", 0.3583, 0, 0.9842]], "relaxed_in": "r²SCAN+rVV10", "starting_structure": "a calculated one from the Materials Project"}, "values": {"band_gap_eV": 0.0}, "ground_state": {"method": "r²SCAN+rVV10", "program": "dft", "energy_above_hull_meV_per_atom": 93, "band_gap_eV": 0.0, "band_gap_with_spin_orbit_eV": 0.0, "magnetic_order": "ferromagnetic", "kind_of_order_is_decided_in_this_method": false}, "notes_on_the_results": {"notes": ["Neither spin has a gap at the Fermi level in HSE06.", "The remaining notes are on the crystal's structure and ground state.", "The crystal lies 93 meV per atom above another structure of this formula, one built by analogy with a form of MnTe₂, in space group Pa-3.", "The magnetic order is undecided, since the lowest states are too close to rank with confidence."]}, "run_times": {"this_property": ["HSE06 single point with band energies, 2 runs (9 atoms, 60 k-points, bands at 8 k-points, spin-polarised): 7.2 to 8.0 min each on 16 vCPUs (AMD EPYC).", "PBEsol+U single point, 4 runs (9 atoms, 15 k-points, spin-polarised): 14 to 16 s each on 4 vCPUs (Intel Xeon), summing to 59 s.", "PBEsol+U search for the lowest filling of the orbitals (9 atoms, 15 k-points, spin-polarised, light settings): 3.8 min on 4 vCPUs (Intel Xeon).", "Together these used 4.4 vCPU-hours."]}}